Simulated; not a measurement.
{"formula": "Na5InO4", "space_group": "Pbca", "property": "electric field gradients and quadrupole couplings", "method": {"name": "r²SCAN", "program": "dft", "known_error": "In our tests on 74 crystals, 83 quadrupole couplings of various elements lay typically 10% from the measured ones, and within 25% four times in five, though small ones can be far off."}, "notes": ["The gradients are for atoms at rest. Vzz is the tensor's principal value of largest size. A coupling is the size of eQVzz/h, for the isotope's tabulated quadrupole moment Q (Stone, IAEA, INDC(NDS)-0833, 2021). A site's number counts its element's sites in the structure's order.", "Spin–orbit coupling is left out, which can move the gradients at and beside In. In our tests it moved some heavy elements' by next to nothing, and Bi's in Bi₂Se₃ by over half.", "The remaining notes are on the crystal's structure and ground state.", "The gap of an oxide of Zn, Cd, In or tetravalent Sn in r²SCAN is often half the real one."], "caution": "Some of these results are doubtful; see the notes after them.", "values": {"sites": {"Na1": {"Vzz_1e21_V_per_m2": 1.47, "asymmetry": 0.45, "isotope": "23Na", "quadrupole_coupling_size_MHz": 3.69, "highest_NQR_line_MHz": 1.91}, "Na2": {"Vzz_1e21_V_per_m2": 1.39, "asymmetry": 0.84, "isotope": "23Na", "quadrupole_coupling_size_MHz": 3.49, "highest_NQR_line_MHz": 1.94}, "Na3": {"Vzz_1e21_V_per_m2": -0.94, "asymmetry": 0.21, "isotope": "23Na", "quadrupole_coupling_size_MHz": 2.35, "highest_NQR_line_MHz": 1.19}, "Na4": {"Vzz_1e21_V_per_m2": -1.81, "asymmetry": 0.18, "isotope": "23Na", "quadrupole_coupling_size_MHz": 4.54, "highest_NQR_line_MHz": 2.28}, "Na5": {"Vzz_1e21_V_per_m2": 1.75, "asymmetry": 0.89, "isotope": "23Na", "quadrupole_coupling_size_MHz": 4.4, "highest_NQR_line_MHz": 2.48}, "In": {"Vzz_1e21_V_per_m2": -6.1, "asymmetry": 0.33, "Vzz_axis": "at 16° to its shortest bond (to O)", "isotope": "115In", "quadrupole_coupling_size_MHz": 114, "highest_NQR_line_MHz": 18.8}, "O1": {"Vzz_1e21_V_per_m2": 5.63, "asymmetry": 0.1, "isotope": "17O", "quadrupole_coupling_size_MHz": 3.49, "highest_NQR_line_MHz": 1.04}, "O2": {"Vzz_1e21_V_per_m2": 7.25, "asymmetry": 0.03, "isotope": "17O", "quadrupole_coupling_size_MHz": 4.49, "highest_NQR_line_MHz": 1.35}, "O3": {"Vzz_1e21_V_per_m2": 6.51, "asymmetry": 0.1, "isotope": "17O", "quadrupole_coupling_size_MHz": 4.03, "highest_NQR_line_MHz": 1.21}, "O4": {"Vzz_1e21_V_per_m2": 7.09, "asymmetry": 0.05, "isotope": "17O", "quadrupole_coupling_size_MHz": 4.39, "highest_NQR_line_MHz": 1.32}}}, "structure": {"cell": {"a": 10.526, "b": 10.728, "c": 10.664}, "sites": [["Na", "8c", 0.0952, 0.1472, 0.1249], ["Na", "8c", 0.1032, 0.6616, 0.881], ["Na", "8c", 0.1323, 0.6184, 0.1502], ["Na", "8c", 0.1425, 0.103, 0.3871], ["Na", "8c", 0.1668, 0.6176, 0.6068], ["In", "8c", 0.1153, 0.1215, 0.8527], ["O", "8c", 0.0005, 0.2438, 0.9569], ["O", "8c", 0.0104, 0.5118, 0.7475], ["O", "8c", 0.2322, 0.2432, 0.753], ["O", "8c", 0.2376, 0.0439, 0.9856]], "relaxed_in": "r²SCAN", "starting_structure": "a calculated one from the Materials Project"}, "ground_state": {"method": "r²SCAN", "program": "dft", "energy_above_hull_meV_per_atom": 0, "magnetic_order": "none"}, "notes_on_the_results": {"notes": ["By Löwdin's projections, In's p orbital along the axis of Vzz holds 0.46 electrons, and the two across it 0.46 each on average. These counts move charge from anions to cations, so they compare only between sites with like neighbours, and to about 0.03 electron. In our tests an imbalance of under 0.2 electron followed the gradient poorly.", "Where the asymmetry is near 1, Vzz's sign and axis say little."]}, "run_times": {"this_property": ["r²SCAN single point with electric field gradients (80 atoms, 36 k-points): 24 s on 16 vCPUs (AMD EPYC).", "r²SCAN single point (80 atoms, 36 k-points): 93 s on 16 vCPUs (Intel Xeon).", "Together these used 31 vCPU-minutes."]}}